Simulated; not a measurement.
{"formula": "La3ZnO", "space_group": "Imma", "property": "surface energy and work function", "of": {"face": "(1 1 0)", "termination": "half a plane of O, with La at 1.26 Å beneath it as cut"}, "method": {"name": "r²SCAN+rVV10 on a slab", "program": "dft", "known_error": "In our r²SCAN tests, work functions were 0.2 eV too low on average and up to 0.7 (37 faces of 16 crystals), and five elements' mean surface energies within 21% of measurement; compounds' are untested."}, "notes": ["The surface stress is rough: in our test on one face of a metal, it went from 0.8 to 1.9 N/m with the mesh and the thickness.", "The cut leaves half of one plane on each side, and a face that ends in a whole plane can have very different values.", "The slab is bare and stoichiometric. A learned potential (PET-OMat) chose its cut and starting positions, from which r²SCAN+rVV10 relaxed it, with its middle held. A reconstruction may have been missed, and no other thickness was tried."], "structure": {"cell": {"a": 7.172, "b": 9.995, "c": 6.932}, "sites": [["La", "4e", 0, 0.25, 0.072], ["La", "8g", 0.25, 0.5342, 0.25], ["Zn", "4e", 0, 0.25, 0.513], ["O", "4a", 0, 0, 0]], "relaxed_in": "r²SCAN+rVV10", "starting_structure": "a calculated one from the Alexandria database", "slab": {"atoms": 60, "thickness_A": 17.5, "surface_cell": {"a": 7.06, "b": 12.08, "gamma": 88.8}}}, "values": {"surface_energy_J_per_m2": 1.1, "work_function_eV": 3.17, "tensile_surface_stress_averaged_over_directions_N_per_m": 0.5, "outer_atoms_move_out_from_slab_middle_A": {"O": -0.56}}, "ground_state": {"method": "r²SCAN+rVV10", "program": "dft", "energy_above_hull_meV_per_atom": 14, "magnetic_order": "none"}, "notes_on_the_results": {"notes": ["The cut breaks 14.1 La–La (3.58 to 3.59 Å), 14.1 La–Zn (3.25 to 3.82 Å) and 7.0 La–O (2.52 to 2.55 Å) bonds per nm², for the two new faces together.", "Another cut of this face gives 1.1 J/m², as the mean of its two sides."]}, "run_times": {"this_property": ["The learned potential PET-OMat, first guess at the structure, which DFT may not use (10 atoms): 9 s on 4 vCPUs (AMD EPYC).", "The learned potential PET-OMat, screening and relaxations of candidate slabs, 3 runs (at most 112 atoms): from 83 s (1 face) to 5.4 min (12 faces) on 16 vCPUs (AMD EPYC), summing to 8.8 min.", "r²SCAN+rVV10 relaxation in a fixed cell, 5 runs (cell with vacuum): from 86 s (30 atoms, 36 k-points, 6 steps) to 3.4 min (60 atoms, 18 k-points, 9 steps) on 16 vCPUs, summing to 12 min.", "r²SCAN+rVV10 single point, 8 runs: from 31 s (10 atoms, 768 k-points) to 4.1 min (60 atoms, 40 k-points, cell with vacuum) on 16 vCPUs, summing to 15 min.", "r²SCAN+rVV10 single point, 2 runs (10 atoms): 59 s (896 k-points) and 2.3 min (768 k-points) on 4 vCPUs (Intel Xeon).", "Together these used 9.9 vCPU-hours.", "These runs were for 5 cuts of its faces together."]}}